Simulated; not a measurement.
{"formula": "Ru2TiAl", "space_group": "P4/mmm", "property": "Mössbauer parameters", "of": {"nucleus": "99Ru"}, "method": {"name": "r²SCAN", "program": "dft", "known_error": "In our tests its isomer shifts missed 11 measured ones by 0.06 mm/s on average, of a range of 1.9."}, "notes": ["The parameters are for atoms at rest. Velocities are for the γ ray of 89.4 keV. The coupling is eQVzz, for the excited level's tabulated quadrupole moment Q of +231 mb (Stone, IAEA, INDC(NDS)-0833, 2021).", "The isomer shift is against Ru metal, from the density at the nucleus by a straight line that is fitted to the measured shifts of 11 sites. Four of those are complex ions, which we calculated in salts of our own choice. We haven't compared this nucleus's calculated couplings with measured ones."], "structure": {"cell": {"a": 4.254, "c": 3.05}, "sites": [["Ru", "2e", 0, 0.5, 0.5], ["Ti", "1a", 0, 0, 0], ["Al", "1c", 0.5, 0.5, 0]], "relaxed_in": "r²SCAN", "starting_structure": "a calculated one from the Open Quantum Materials Database"}, "values": {"sites": {"Ru": {"isomer_shift_mm_per_s": -0.21, "quadrupole_coupling_mm_per_s": -0.39, "Vzz_1e21_V_per_m2": -5.03, "asymmetry": 0.26, "Vzz_axis": "at right angles to c"}}}, "ground_state": {"method": "r²SCAN", "program": "dft", "energy_above_hull_meV_per_atom": 0, "magnetic_order": "none"}, "notes_on_the_results": {"notes": ["By Löwdin's projections, Ru's d orbitals hold 7.53 electrons, and dxy + dx²−y² − (dxz + dyz)/2 − dz² is −0.07, with z along the axis of Vzz. These counts move charge from anions to cations, so they compare only between sites with like neighbours, and to about 0.03 electron. A positive imbalance makes Vzz more positive, but uneven p orbitals, which aren't counted, often outweigh it."]}, "run_times": {"this_property": ["r²SCAN single point with electric field gradients (4 atoms, 17,576 k-points): 11 s on 16 vCPUs (AMD EPYC).", "r²SCAN single point with electric field gradients (4 atoms, 7,056 k-points): 33 s on 4 vCPUs (Intel Xeon).", "r²SCAN single point (4 atoms, 3,630 k-points): 24 s on 4 vCPUs (Intel Xeon).", "Together these used 6.7 vCPU-minutes."]}}